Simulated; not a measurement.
{"formula": "ZnP4", "space_group": "P2_1/c", "property": "elastic stiffness", "method": {"name": "r²SCAN, from the stresses under strains of about 1% with the atoms relaxed, at 0 K", "program": "dft", "known_error": "In our tests of r²SCAN on semiconductors and insulators without moments, the bulk modulus was typically 6% from the measured one (167 crystals), and the shear modulus 4%, mostly too high (57). The strained cells have tetrahedra with Blöchl's correction."}, "notes": ["The constants are the independent ones, in Voigt's notation, with x along a and y in the plane of a and b.", "The first three moduli are a polycrystal's, as Hill's means of Reuss's and Voigt's bounds, and they give the sound speeds and the Debye temperature. The hydrostatic bulk modulus is a single crystal's, in the limit of zero pressure. The minimum conductivity is Cahill's estimate of what vibrations alone would carry in the same solid fully disordered, at high temperature, and isn't the crystal's.", "An elastically stable crystal can still have unstable vibrations."], "caution": "The crystal's structure or ground state is in some doubt; see the notes after the results.", "values": {"bulk_modulus_GPa": 66.8, "shear_modulus_GPa": 40.7, "young_modulus_GPa": 101, "poisson_ratio": 0.25, "elastically_stable": true, "elastic_constants_GPa": {"C11": 116, "C12": 45.6, "C13": 36.0, "C22": 123, "C23": 33.4, "C33": 137, "C44": 51.4, "C55": 22.8, "C66": 54.4, "C15": 7.1, "C25": 2.7, "C35": 3.7, "C46": -6.1}, "density_g_per_cm3": 3.42, "hydrostatic_bulk_modulus_GPa": 66.3, "bulk_modulus_bounds_GPa": [66.3, 67.3], "shear_modulus_bounds_GPa": [38.3, 43.1], "universal_anisotropy_index": 0.64, "bulk_over_shear_modulus": 1.64, "young_moduli_along_x_y_z_GPa": [93.0, 102, 122], "linear_compressibilities_along_x_y_z_per_TPa": [5.41, 4.91, 4.76], "longitudinal_sound_speed_km_per_s": 5.95, "transverse_sound_speed_km_per_s": 3.45, "mean_sound_speed_km_per_s": 3.83, "debye_temperature_K": 432, "minimum_lattice_thermal_conductivity_W_per_m_K": 1.0}, "structure": {"cell": {"a": 5.027, "b": 5.023, "c": 7.404, "beta": 100.59}, "sites": [["Zn", "2a", 0, 0, 0], ["P", "4e", 0.2398, 0.2088, 0.7466], ["P", "4e", 0.3947, 0.6141, 0.0965]], "relaxed_in": "r²SCAN", "starting_structure": "a calculated one from the Alexandria database"}, "ground_state": {"method": "r²SCAN", "program": "dft", "energy_above_hull_meV_per_atom": 57, "magnetic_order": "none"}, "notes_on_the_results": {"notes": ["The remaining notes are on the crystal's structure and ground state.", "In r²SCAN, a gap as narrow as this crystal's is often half the real one, or less."]}, "run_times": {"this_property": ["r²SCAN relaxation in a fixed cell for the elastic constants, 8 runs (10 atoms, 1,764 k-points): from 21 s (4 steps) to 53 s (5 steps) on 16 vCPUs, summing to 4.5 min."]}}